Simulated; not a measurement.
{"formula": "CaF2", "space_group": "Fm-3m", "property": "barrier to an ion's migration", "of": {"ion": "Ca", "charge": 2, "mechanism": "vacancy", "path": "the easiest"}, "method": {"name": "r²SCAN in a supercell, on paths from nudged elastic bands in the learned potential PET-MAD", "program": "The DFT code, with UPET 0.3.1 and ASE 3.30 for the paths", "known_error": "For doubly charged ions in crystals without moments we have compared only four barriers with measurements, which plain r²SCAN missed by 0.1 to 0.3 eV, three of them too low."}, "notes": ["The barrier is the least energy, above the lowest form of one isolated vacancy, at which the hops that were found join into an endless path. The energy to make the vacancy, its binding to other defects, and zero-point motion are left out.", "The supercell has 48 atoms and repeats every 9.4 Å, with the crystal's lattice held. The vacancy is made by removing Ca²⁺, against a uniform background charge, so no polaron goes with it.", "The potential's own values and the size corrections come from structures that the learned potential PET-MAD relaxed and DFT didn't. The potential was trained on r²SCAN, and has no notion of charge.", "Each energy has its own size correction, for the strain between the defect and its periodic copies, which the potential finds in a cell of 192 atoms. By a sum over point charges, the charge's interaction with its copies makes the barrier too high by about 1.0 eV divided by the static permittivity, which wasn't calculated.", "The search follows a limited number of forms and hops, and can miss a lower path.", "Fixed settings of the search for hops, unless a run says otherwise: BFGS relaxes the defect's forms to 0.015 eV/Å or for 150 steps, whichever comes first. A band starts with 5 to 9 images between its ends, and has springs of 1 eV/Å² and the improved tangent. FIRE moves it to 0.3 eV/Å or for 25 steps, and then, with its top image climbing and looser limits for the others, to 0.04 eV/Å or for 80 steps. A band that passes a resting place is split there. A top image that hasn't settled is then moved on its own, by BFGS. A hop is given up if its ends relax to other places, if over 0.12 eV/Å is left on its top image, or if an atom jumps over 2.2 Å between images. In a larger cell BFGS relaxes each form and saddle to 0.01 eV/Å or for 110 steps, with a saddle kept from moving along its band. Any band still running 120 minutes into the search is stopped, and so is any relaxation at 180 minutes.", "Fixed settings of DFT's correction of a hop: it takes up to 10 quasi-Newton steps, which start from the potential's force constants and move no atom over 0.2 Å. They end once the next is predicted to change the energy by under 0.02 eV, or 0.06 after the last that is allowed, and that change is added. A saddle whose first forces reach 0.15 eV/Å (rms) is also tested by a step off it.", "The remaining notes are on the crystal's structure and ground state.", "The gap of a halide in r²SCAN is typically 25 to 35% too narrow, by our tests."], "caution": "The crystal's structure or ground state is in some doubt; see the notes after the results.", "structure": {"cell": {"a": 5.439}, "sites": [["Ca", "4a", 0, 0, 0], ["F", "8c", 0.25, 0.25, 0.25]], "relaxed_in": "r²SCAN", "starting_structure": "a measured one from the Crystallography Open Database"}, "values": {"barrier_eV": 2.11, "path_crosses_the_crystal": "in all three directions", "hops_calculated_in_DFT": [{"between": "two Ca sites", "length_Å": 3.85, "direction": "along ⟨110⟩", "saddle_above_the_lowest_form_eV": 2.11}], "neighbours_of_the_moving_ion": {"at_the_limiting_saddle": "4 F at 2.06 to 2.22 Å", "nearest_other_atom_there": "F at 2.87 Å", "nearest_F_there_had_they_not_moved": "1.67 to 2.27 Å", "nearest_F_when_it_is_on_its_lattice_site": "8 at 2.36 Å"}, "size_correction_in_the_barrier_eV": -0.36, "by_the_learned_potential_alone": {"barrier_eV": 2.03, "energies_along_the_limiting_hop_without_size_correction_eV": [0.0, 0.51, 1.78, 2.38, 2.28, 2.38, 1.74, 0.52, 0.0], "limiting_hop_bows_by_Å": 1.1}}, "ground_state": {"method": "r²SCAN", "program": "dft", "energy_above_hull_meV_per_atom": 0, "magnetic_order": "none"}, "notes_on_the_results": {"notes": ["In the potential, and before any correction for the cell's size, the limiting hop has a resting place on the way, 0.11 eV below the saddle.", "On the potential's vacancy and saddle, r²SCAN found forces of 0.12 eV/Å (rms). Relaxing them in r²SCAN moved atoms by up to 0.10 Å. That took 1 step for the vacancy and 1 step for the saddle.", "In the supercell the potential has 2.38 eV for the saddle that limits its own easiest path, and on the same structures, with no atom moved, a second potential, PET-OMat, has 2.31 eV.", "The remaining notes are on the crystal's structure and ground state.", "Only estimates put some other structures of this formula higher, so one may still be lower. They rest partly on a stored DFT result in the DFT code's r²SCAN+rVV10, shifted by a fit to the scale of the DFT code's r²SCAN, and partly on a structure that a learned potential relaxed, and DFT didn't."]}, "run_times": {"this_property": ["The learned potential PET-MAD, relaxations and nudged elastic bands for a vacancy's hops (47 atoms, at least 2 paths, minima and saddles relaxed again with 191 atoms): 2.5 min on 16 vCPUs (Intel Xeon).", "The learned potential PET-MAD, finite-difference Hessian to precondition DFT's steps, 2 runs (47 atoms): 67 to 72 s each on 4 vCPUs (AMD EPYC).", "r²SCAN single point, 4 runs (47 atoms, 1 k-point, charged cell): 10 to 12 s each on 4 vCPUs (Intel Xeon), summing to 44 s.", "Together these used 52 vCPU-minutes."]}}